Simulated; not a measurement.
{"formula": "YZn3Ga2", "space_group": "Immm", "property": "orbital make-up of the electronic states", "method": {"name": "r²SCAN, with Löwdin's projections of the states", "program": "our DFT code", "known_error": "In our tests on 61 crystals, our DFT code and VASP agreed within 0.05 eV on a centre and 1 point on a share nine times in ten, but another choice of orbitals often changes a share by 10 to 60% of itself, and typically moves a centre by 0.1 eV, or by 0.3 for an early metal's d and 0.7 for a metal's p."}, "notes": ["Our DFT code projects the states on free atoms' orbitals, made orthogonal by Löwdin's method, and our own script averages over energy, so counts and shares are approximate.", "A shell's centre is the mean energy of the middle 80% of its filled states, over all its element's atoms, and its marks are the means around their 10% and 90% points. Its count includes its share of the bonds, so a formally empty shell has one too.", "In our tests against measurement (in arXiv:1505.05245 and arXiv:2007.11150), r²SCAN put the d states of Zn and Cd 1.6 to 3.2 eV too high.", "Energies are from the Fermi level, and states are counted down to −17 eV. A shell may have gaps between its marks, so its centre is a mean and needn't be a level. Weight in a distant band can pull a mark far out, and the centre too.", "Densities of states are of both spins, and are converged to about 5%, except beside narrow peaks and in dips. Those at the Fermi level are averaged over about 0.1 eV, so beside a steep edge they take in its tail.", "The rest of the states lies in shells that aren't named, such as most elements' outer s, or in no orbital, as between the atoms. Most metals' empty p shells aren't projected on, so their neighbours' counts and shares take in part of that weight.", "The d shell of Y is wide enough to take in part of the neighbours' states, so its weight in the filled states and at the Fermi level can be too high."], "structure": {"cell": {"a": 4.293, "b": 7.457, "c": 13.334}, "sites": [["Y", "4i", 0, 0, 0.1345], ["Zn", "4g", 0, 0.3387, 0], ["Zn", "8l", 0, 0.2026, 0.3276], ["Ga", "4h", 0, 0.336, 0.5], ["Ga", "4j", 0.5, 0, 0.3146]], "relaxed_in": "r²SCAN", "starting_structure": "a calculated one from the Alexandria database"}, "values": {"filled_shells": {"Y 4d": {"electrons_per_atom": 2.5, "centre_eV": -2.86, "lower_mark_eV": -7.4, "upper_mark_eV": -0.7}, "Zn 3d": {"electrons_per_atom": 9.9, "centre_eV": -7.92, "lower_mark_eV": -8.3, "upper_mark_eV": -7.5}, "Ga 4s": {"electrons_per_atom": 1.4, "centre_eV": -7.14, "lower_mark_eV": -9.6, "upper_mark_eV": -2.7}, "Ga 4p": {"electrons_per_atom": 3.1, "centre_eV": -3.27, "lower_mark_eV": -7.3, "upper_mark_eV": -1.1}}, "states_at_the_fermi_level_per_eV_per_atom": 0.22, "mean_states_per_eV_per_atom_in_ranges_from_the_fermi_level": {"−1.5 to 0 eV": 0.29, "−0.3 to 0 eV": 0.17, "0 to 0.3 eV": 0.33, "0 to 1.5 eV": 0.38}, "shares_at_the_fermi_level_percent": {"Y 4d": 36, "Ga 4p": 29, "Ga 4s": 6, "Zn 3d": 2, "the rest": 28}, "states_at_the_fermi_level_per_eV_per_atom_of_its_element": {"Y 4d": 0.48, "Zn 3d": 0.007, "Ga 4s": 0.037, "Ga 4p": 0.2}}, "ground_state": {"method": "r²SCAN", "program": "our DFT code", "energy_above_hull_meV_per_atom": 92, "magnetic_order": "none"}, "notes_on_the_results": {"notes": ["Within 1.5 eV of the Fermi level the density of states, per eV and atom and averaged over about 0.1 eV, is highest (0.54) at −1.40 eV. Within 1.5 eV of the Fermi level it is lowest (0.15) at −0.25 eV."]}, "run_times": {"this_property": ["Our DFT code, r²SCAN single point with density of states (12 atoms, 9×9×9 k-mesh, 16×16×16 k-mesh for the density of states): 98 s on 16 vCPUs (Intel Xeon)."]}}